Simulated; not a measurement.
{"formula": "V4SiTe4", "space_group": "Pbam", "property": "electric field gradients and quadrupole couplings", "method": {"name": "r²SCAN+rVV10", "program": "dft", "known_error": "In our tests on 74 crystals, none a known magnet or with a U, 83 quadrupole couplings lay typically 10% from the measured ones, but small ones can be far off, and in four salts with nearly degenerate d orbitals Fe's Mössbauer splittings were mostly 1.6 to 3 times too large."}, "notes": ["The gradients are for atoms at rest. Vzz is the tensor's principal value of largest size. A coupling is the size of eQVzz/h, for the isotope's tabulated quadrupole moment Q (Stone, IAEA, INDC(NDS)-0833, 2021). A site's number counts its element's sites in the structure's order.", "Spin–orbit coupling is left out, which can move the gradients at and beside Te. In our tests it moved some heavy elements' by next to nothing, and Bi's in Bi₂Se₃ by over half.", "At Si, Te1, Te2, Te3 and Te4, a coarser mesh of k-points may change the gradient by up to a quarter, or by 0.04 × 10²¹ V/m² where it is small.", "The gradients are those of the magnetic state, whose order, uneven filling of the orbitals or slight distortion can give a site a gradient or an asymmetry that the structure's symmetry forbids. Where it makes a site's atoms differ, the largest is given. An NQR line leaves out the hyperfine field of that order, which would split it."], "caution": "The crystal's structure or ground state is in some doubt; see the notes after the results.", "structure": {"cell": {"a": 10.258, "b": 17.781, "c": 4.575}, "sites": [["V", "4g", 0.0581, 0.1171, 0], ["V", "4g", 0.2045, 0.9679, 0], ["V", "4h", 0.1032, 0.894, 0.5], ["V", "4h", 0.1847, 0.0605, 0.5], ["Si", "4e", 0, 0, 0.25], ["Te", "4g", 0.178, 0.8177, 0], ["Te", "4g", 0.1788, 0.6039, 0], ["Te", "4h", 0.0965, 0.2036, 0.5], ["Te", "4h", 0.1485, 0.4424, 0.5]], "relaxed_in": "r²SCAN+rVV10", "starting_structure": "a guess, made by putting other elements into another crystal's structure, and relaxing or resizing it with learned potentials"}, "values": {"sites": {"V1": {"Vzz_1e21_V_per_m2": 3.13, "asymmetry": 0.6, "Vzz_axis": "at 28° to its shortest bond (to Si)", "isotope": "51V", "quadrupole_coupling_size_MHz": 3.93, "highest_NQR_line_MHz": 0.81}, "V2": {"Vzz_1e21_V_per_m2": 3.42, "asymmetry": 0.51, "Vzz_axis": "at 28° to its shortest bond (to Si)", "isotope": "51V", "quadrupole_coupling_size_MHz": 4.3, "highest_NQR_line_MHz": 0.896}, "V3": {"Vzz_1e21_V_per_m2": 3.25, "asymmetry": 0.47, "Vzz_axis": "at 28° to its shortest bond (to Si)", "isotope": "51V", "quadrupole_coupling_size_MHz": 4.08, "highest_NQR_line_MHz": 0.855}, "V4": {"Vzz_1e21_V_per_m2": 3.27, "asymmetry": 0.67, "Vzz_axis": "at 28° to its shortest bond (to Si)", "isotope": "51V", "quadrupole_coupling_size_MHz": 4.11, "highest_NQR_line_MHz": 0.839}, "Si": {"Vzz_1e21_V_per_m2": 2.28, "asymmetry": 0.11}, "Te1": {"Vzz_1e21_V_per_m2": -3.71, "asymmetry": 0.33}, "Te2": {"Vzz_1e21_V_per_m2": -2.89, "asymmetry": 0.07}, "Te3": {"Vzz_1e21_V_per_m2": -3.71, "asymmetry": 0.5}, "Te4": {"Vzz_1e21_V_per_m2": -2.96, "asymmetry": 0.07}}}, "ground_state": {"method": "r²SCAN+rVV10", "program": "dft", "energy_above_hull_meV_per_atom": 51, "magnetic_order": "antiferromagnetic", "kind_of_order_is_decided_in_this_method": false}, "notes_on_the_results": {"notes": ["By Löwdin's projections, V2's d orbitals hold 4.07 electrons, and dxy + dx²−y² − (dxz + dyz)/2 − dz² is +0.07, with z along the axis of Vzz; V3's d orbitals hold 4.07 electrons, and dxy + dx²−y² − (dxz + dyz)/2 − dz² is +0.05, with z along the axis of Vzz; V4's d orbitals hold 4.05 electrons, and dxy + dx²−y² − (dxz + dyz)/2 − dz² is +0.06, with z along the axis of Vzz. These counts move charge from anions to cations, so they compare only between sites with like neighbours, and to about 0.03 electron. A positive imbalance makes Vzz more positive, but uneven p orbitals, which aren't counted, often outweigh it.", "The remaining notes are on the crystal's structure and ground state.", "The magnetic order is undecided, since the lowest states are too close to rank with confidence. DFT often gives a metal weak moments that the real one lacks, so this one's may not be real."]}, "run_times": {"this_property": ["r²SCAN+rVV10 single point with electric field gradients, 2 runs (36 atoms, spin-polarised): 11 min (72 k-points) and 21 min (165 k-points) on 16 vCPUs (AMD EPYC).", "r²SCAN+rVV10 single point (36 atoms, 165 k-points, spin-polarised): 18 min on 16 vCPUs (AMD EPYC).", "Together these used 13 vCPU-hours."]}}